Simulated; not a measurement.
{"title": "On fluorinated wurtzite ZnO(10-10), with 11.9 F per nm², SiF₃Cl hands one Cl to one Zn atom, and leaves with one of the surface's halogen atoms", "sort": "barrier of a ligand exchange", "process": "A model of a step in thermal atomic layer etching. Materials and reagents are varied systematically, so this pair needn't be a known or workable etch.", "equation": "F* + SiF₃Cl → Cl* + SiF₄", "notation": "A star marks what is bound to the surface. Each gas is the one written molecule, though some would condense or form dimers, as those of Al and Ga do strongly.", "surface": "fluorinated wurtzite ZnO(10-10), with 11.9 F per nm². The reacting atom is one of the top Zn atoms, chosen for its bonds to F. It starts with 4 F and 1 O as neighbours, of which no F is terminal. Only paths that hand the ligand to that atom were searched.", "series": [{"series": "On fluorides and fluorinated surfaces, SiF₃Cl hands one Cl to a metal atom, and leaves with one of the surface's halogen atoms", "what_changes": "the surface", "here": "fluorinated wurtzite ZnO(10-10), with 11.9 F per nm²"}, {"series": "On fluorinated wurtzite ZnO(10-10), with 11.9 F per nm², a reagent hands one Cl to one Zn atom, and leaves with one of the surface's halogen atoms", "what_changes": "the reagent", "here": "SiF₃Cl"}, {"series": "On fluorinated wurtzite ZnO(10-10), with 11.9 F per nm², a compound of Si hands one Cl to one Zn atom, and leaves with one of the surface's halogen atoms", "what_changes": "the ligands that stay", "here": "SiF₃Cl"}], "method": {"slab": "The slab was cut from the bulk crystal, with 4 bilayers, of which the lowest 2 are held. Some of the top layer's O were each exchanged for two F, at places that were sought with the learned potential PET-MAD and ranked in r²SCAN+rVV10. That layer is an oxyfluoride, with about a quarter of the F below the surface. Its back has the same ending, which is held too. For this record DFT relaxed all but the 72 held atoms of the slab's 144 (Zn₆₄O₄₈F₃₂), in a periodic cell of 12.23 by 12.23 Å at 116° (1.34 nm²) that is 30 Å high.", "dft": "Plane-wave PAW DFT, with a cutoff of 570 eV (around which the plane waves fade out), the Γ point alone, Gaussian smearing of 0.02 eV and a dipole correction. Each gas is one molecule in a box, at the same cutoff. Structures were converged on r²SCAN+rVV10's own forces, to 0.03 eV/Å unless a doubt says otherwise, by our optimiser, in which a learned potential only chooses the next point. Each energy is then a single point with a search for lower electronic states, magnetic ones included. The values in HSE06-D3(BJ), rev-vdW-DF2, RPBE and ωB97M-V are such single points on r²SCAN+rVV10's structures, and not those methods' own minima or saddles. RPBE has no dispersion term, so can put a state that dispersion binds, as it does a large adsorbed molecule, far too high.", "search": "Paths were searched with the potential PET-MAD (PET-MAD-S 1.6, learned from r²SCAN without spin), with D3(BJ) added. From 16 choices of reacting atoms it relaxed 264 poses with the bonds half made, tried to climb from 42 of them to saddles, and drove the bonds from 20 other starts, and found 24 paths, repeats included. The choices were of these sorts: Si goes to a bridging F of the same Zn atom; Si goes to a bridging F that isn't bonded to that Zn atom. 6 of the lowest paths were then tried in DFT. The record gives one that runs downhill from the gas if there is one, and otherwise the lowest, preferring those without side reactions. Each saddle has a negative curvature in DFT, and was followed down on both sides. A lower path, or another reaction altogether, may exist. Where a path's products lie above its saddle, it was ranked mostly by their energy in the potential. The chosen path began with the reagent's centre already on the anion, so DFT also sought the way there, by drawing that bond apart. The potential also searched for deeper bound states, from about 30 starts in which the ligand had already passed. In r²SCAN+rVV10, none had a rise to the products over 0.1 eV above the path's largest.", "zero_point_terms": "They are harmonic, from the vibrations of 19 atoms at and around the reacting bonds, with all the others held.", "warnings": "The optimiser's points go through the program's interface for dynamics, which can warn of a trajectory's energy whenever the search jumps to an unrelated structure. A real change of electronic state at a given structure shows against its single point, and is then listed as a doubt."}, "known_errors": ["This sort missed our check against the temperatures at which chlorosilanes begin to exchange Cl for F on fluoride powders, which tests only an order. Over 14 cases, the path's highest point over the free reagent in r²SCAN+rVV10 put 16 of 22 like pairs (73%) in the measured order, where the mark was 75% and chance gives 50%. No other reagent or sort of surface was tested. Si(CH₃)₄, which doesn't react, lay above SiCl₄ on 5 of the 5 fluorides that have both values, where the mark was 5 of 6. No single step's measured barrier was found.", "A search with twice the effort and another seed led DFT to a highest saddle or a product over 0.1 eV lower in 8 of 28 repeated cases (by up to 1.19 eV), and to another sort of outcome in 3. On bare oxides alone, it found a lower one in 4 of 7. A finer k-mesh changed 14 cases' energies by 0.003 eV on average (0.4% of their mean size), and by at most 0.01.", "Molecules and crystals passed our check of the changes between like cases, against measured or tabulated enthalpies, which include the vibrations that these energies lack. r²SCAN+rVV10's mean errors, with their shares of the enthalpies' mean size, were 0.17 eV (5%) for 19 sublimations of halides, 0.10 eV (9%) for 13 gaseous dimers and adducts, 0.31 eV (33%) for 9 gas reactions that each exchange two to four F for Cl (half of it from InF₃ alone) and 0.33 eV (35%) for 4 reactions that form gaseous acetylacetonates. In the first two groups its values mostly lie above the enthalpies. On r²SCAN+rVV10's structures the four shares were 4, 8, 50 and 52% in HSE06-D3(BJ); 11, 10, 39 and 46% in rev-vdW-DF2; 43, 42, 41 and 53% in RPBE; 4, 5, 35 and 24% in ωB97M-V.", "Energies are electronic ones, extrapolated to no smearing, with no zero-point, thermal or entropy terms and no spin–orbit coupling. They hold for this slab and coverage, and the slab's size wasn't varied for this case."], "doubts": ["Some of these results are doubtful; see the notes after them."], "reacting_bonds": {"site_and_mechanism": "Si goes to a bridging F that isn't bonded to that Zn atom", "bonds_to_form": ["Cl149–Zn131", "Si145–F141"], "bonds_to_break": ["Si145–Cl149"], "bonds_free_to_break_or_stay": ["F141–Zn130", "F141–Zn136"]}, "outcome": "Two saddles were found on the path. The step's largest rise is from intermediate 1 to the products apart.", "values": [{"quantity": "barrier, for a later part of the step", "definition": "The energy of saddle 2 less that of intermediate 1. It's the path's largest rise from a minimum to a later saddle.", "eV": {"r²SCAN+rVV10": 0.67, "HSE06-D3(BJ)": 0.58, "rev-vdW-DF2": 0.46, "RPBE": 0.19, "ωB97M-V": 0.65}, "agreement": "The slab's 4 methods with dispersion span 0.21 eV, or 31% of r²SCAN+rVV10's value.", "zero_point_term_to_add_eV": {"r²SCAN+rVV10": -0.02}}, {"quantity": "saddle's energy from the gas, for a later part of the step", "definition": "The energy of saddle 1 less that of the reactants apart. It's negative where the saddle lies below the gas's level.", "eV": {"r²SCAN+rVV10": -0.53, "HSE06-D3(BJ)": -0.14, "rev-vdW-DF2": 0.2, "RPBE": 1.85, "ωB97M-V": -0.37}, "agreement": "The slab's 4 methods with dispersion disagree on the sign, and span 0.73 eV, or 138% of r²SCAN+rVV10's value. RPBE, without dispersion, has the opposite sign to r²SCAN+rVV10.", "zero_point_term_to_add_eV": {"r²SCAN+rVV10": 0.05}}, {"quantity": "reverse barrier, for a part of the step", "definition": "The energy of saddle 1 less that of intermediate 1. It's the largest such rise on the way back from the path's end. Each method takes its own largest such value, among the sound states that it calculated, so in RPBE it's from the path's end to saddle 1.", "eV": {"r²SCAN+rVV10": 0.99, "HSE06-D3(BJ)": 0.96, "rev-vdW-DF2": 0.95, "RPBE": 1.28, "ωB97M-V": 1.05}, "agreement": "The slab's 4 methods with dispersion span 0.10 eV, or 10% of r²SCAN+rVV10's value.", "zero_point_term_to_add_eV": {"r²SCAN+rVV10": 0.0}}, {"quantity": "largest rise", "definition": "Each method's own largest rise from one state to a later one, between the reactants and the products, among the states that it calculated. In r²SCAN+rVV10 it's from intermediate 1 to the products apart.", "eV": {"r²SCAN+rVV10": 1.08, "HSE06-D3(BJ)": 0.8, "rev-vdW-DF2": 0.51, "RPBE": 1.85, "ωB97M-V": 1.02}, "agreement": "The slab's 4 methods with dispersion span 0.57 eV, or 53% of r²SCAN+rVV10's value.", "zero_point_term_to_add_eV": {"r²SCAN+rVV10": -0.04}}, {"quantity": "adsorption energy", "definition": "The energy of the path's start less that of the reactants apart. It's negative where the gas binds. That state is a chemically bound adduct, with Si145–O128 formed. Only places near the reacting sites were searched.", "eV": {"r²SCAN+rVV10": -0.58, "HSE06-D3(BJ)": -0.22, "rev-vdW-DF2": 0.1, "RPBE": 1.69, "ωB97M-V": -0.43}, "agreement": "The slab's 4 methods with dispersion disagree on the sign, and span 0.68 eV, or 117% of r²SCAN+rVV10's value. RPBE, without dispersion, has the opposite sign to r²SCAN+rVV10.", "zero_point_term_to_add_eV": {"r²SCAN+rVV10": 0.06}}, {"quantity": "reaction energy", "definition": "The energy of the products apart less that of the reactants apart. It's negative where the step releases energy. The surface after was relaxed from this path's end, and may not be in its lowest form.", "eV": {"r²SCAN+rVV10": -0.44, "HSE06-D3(BJ)": -0.31, "rev-vdW-DF2": -0.24, "RPBE": 0.31, "ωB97M-V": -0.4}, "agreement": "The slab's 4 methods with dispersion agree on the sign, and span 0.20 eV, or 45% of r²SCAN+rVV10's value. RPBE, without dispersion, has the opposite sign to r²SCAN+rVV10.", "zero_point_term_to_add_eV": {"r²SCAN+rVV10": 0.02}}, {"quantity": "reaction energy before anything leaves", "definition": "The energy of the path's end less that of the reactants apart.", "eV": {"r²SCAN+rVV10": -1.05, "HSE06-D3(BJ)": -0.8, "rev-vdW-DF2": -0.6, "RPBE": 0.58, "ωB97M-V": -0.95}, "agreement": "The slab's 4 methods with dispersion agree on the sign, and span 0.45 eV, or 43% of r²SCAN+rVV10's value. RPBE, without dispersion, has the opposite sign to r²SCAN+rVV10.", "zero_point_term_to_add_eV": {"r²SCAN+rVV10": 0.04}}, {"quantity": "desorption energy of what leaves", "definition": "The energy of the products apart less that of the path's end. It includes the surface's relaxation afterwards, and no barrier to it was searched for.", "eV": {"r²SCAN+rVV10": 0.61, "HSE06-D3(BJ)": 0.49, "rev-vdW-DF2": 0.36, "RPBE": -0.27, "ωB97M-V": 0.56}, "agreement": "The slab's 4 methods with dispersion agree on the sign, and span 0.25 eV, or 41% of r²SCAN+rVV10's value. RPBE, without dispersion, has the opposite sign to r²SCAN+rVV10.", "zero_point_term_to_add_eV": {"r²SCAN+rVV10": -0.02}}, {"quantity": "reaction energy once the surface has settled", "definition": "The same equation's energy, with the surface after in the lowest form that a separate search found for the ligand on that atom. It was relaxed by DFT, at a cutoff of 570 eV throughout, and no path to it was calculated. This record's doubts don't cover that form.", "eV": {"r²SCAN+rVV10": -1.14, "rev-vdW-DF2": -1.06, "RPBE": -0.84, "HSE06-D3(BJ)": -1.19, "ωB97M-V": -1.12}, "agreement": "The slab's 4 methods with dispersion agree on the sign, and span 0.13 eV, or 11% of r²SCAN+rVV10's value. RPBE, without dispersion, has the same sign as r²SCAN+rVV10."}], "rate_constants": {"about": "log₁₀ of rates in s⁻¹ over one saddle at one site, by harmonic transition-state theory. Each takes its method's energies, and r²SCAN+rVV10's quantum vibrations of the atoms that the zero-point terms cover, with those under 50 cm⁻¹ raised to that. The spread is that of the methods with dispersion. It isn't the whole error, since tunnelling, other paths, anharmonic motion and the other atoms' entropy are left out. None is given where a barrier is too low for the theory, or from a molecule that the method binds by under 3kT. They haven't been checked against measurements, and aren't rates of growth or etching.", "tables": [{"of": "From the gas over saddle 1. It's for a free site and an ideal gas at 1 Torr, and holds while adsorbed molecules mostly desorb again. None is given where they would mostly fill the site. That saddle is only a later part's, and an earlier one may lie higher.", "rates": [{"celsius": 150, "log10_per_second": {"r²SCAN+rVV10": 4.2, "HSE06-D3(BJ)": -0.3, "rev-vdW-DF2": -4.4, "RPBE": -24.1, "ωB97M-V": 2.4}, "spread_in_decades": 8.6}, {"celsius": 250, "log10_per_second": {"r²SCAN+rVV10": 3.2, "HSE06-D3(BJ)": -0.5, "rev-vdW-DF2": -3.8, "RPBE": -19.7, "ωB97M-V": 1.7}, "spread_in_decades": 7.0}, {"celsius": 350, "log10_per_second": {"r²SCAN+rVV10": 2.5, "HSE06-D3(BJ)": -0.6, "rev-vdW-DF2": -3.3, "RPBE": -16.7, "ωB97M-V": 1.3}, "spread_in_decades": 5.8}]}, {"of": "From intermediate 1 over saddle 2. Another stretch of the step rises by more than this barrier, so the whole step can be slower. That saddle is only a later part's, and an earlier one may lie higher.", "rates": [{"celsius": 150, "log10_per_second": {"r²SCAN+rVV10": 5.5, "HSE06-D3(BJ)": 6.6, "rev-vdW-DF2": 8.1, "RPBE": null, "ωB97M-V": 5.8}, "spread_in_decades": 2.6}, {"celsius": 250, "log10_per_second": {"r²SCAN+rVV10": 7.1, "HSE06-D3(BJ)": 7.9, "rev-vdW-DF2": 9.1, "RPBE": null, "ωB97M-V": 7.3}, "spread_in_decades": 2.0}, {"celsius": 350, "log10_per_second": {"r²SCAN+rVV10": 8.1, "HSE06-D3(BJ)": 8.8, "rev-vdW-DF2": 9.8, "RPBE": null, "ωB97M-V": 8.3}, "spread_in_decades": 1.7}]}, {"of": "Backwards from intermediate 1 over saddle 1. The molecule can desorb instead, so this doesn't rank gases by how readily they react. That saddle is only a later part's, and an earlier one may lie higher.", "rates": [{"celsius": 150, "log10_per_second": {"r²SCAN+rVV10": 0.6, "HSE06-D3(BJ)": 0.9, "rev-vdW-DF2": 1.1, "RPBE": null, "ωB97M-V": 0.0}, "spread_in_decades": 1.1}, {"celsius": 250, "log10_per_second": {"r²SCAN+rVV10": 2.8, "HSE06-D3(BJ)": 3.1, "rev-vdW-DF2": 3.3, "RPBE": null, "ωB97M-V": 2.3}, "spread_in_decades": 1.0}, {"celsius": 350, "log10_per_second": {"r²SCAN+rVV10": 4.4, "HSE06-D3(BJ)": 4.6, "rev-vdW-DF2": 4.7, "RPBE": null, "ωB97M-V": 3.9}, "spread_in_decades": 0.8}]}]}, "states": {"about": "All of these are r²SCAN+rVV10's, unless a key names another method. An atom's number is its place in the cell, and a bonded neighbour is any atom within about 1.3 times the sum of the covalent radii, which at a saddle can be a mere contact. Energies count from the surface before the step, with any arriving gas far away. An imaginary wavenumber is from DFT's curvature along a direction that the optimiser's model gave, so its size is a lower limit. A slab's gap and edges are those of the whole thin slab at its k-points, surface states and underside included, so they aren't the material's own. Where a molecule has no bound empty level, its LUMO is a state of its box. The dipole is the whole cell's, and is positive where its positive end is on top.", "in_order": [{"state": "the surface before the step", "is": "a minimum", "lengths_Å": {"F141–Zn130": 1.94, "F141–Zn136": 1.94}, "bonded_neighbours_Å": {"Zn130": "F138 1.92, F141 1.94, F123 2.08, F106 2.23, O120 2.01", "Zn131": "F139 1.92, F144 1.94, F122 2.08, F107 2.23, O117 2.01", "Zn136": "O128 1.90, O120 2.09, F141 1.94, F139 1.95", "F141": "Zn130 1.94, Zn136 1.94"}, "bader_charges_e": {"Zn130": 1.46, "Zn131": 1.46, "Zn136": 1.41, "F141": -0.74}, "gap_eV": {"r²SCAN+rVV10": 1.79, "HSE06-D3(BJ)": 3.08}, "band_edges_from_the_vacuum_eV": {"r²SCAN+rVV10": {"highest_filled": -7.93, "lowest_empty": -6.14}, "HSE06-D3(BJ)": {"highest_filled": -8.88, "lowest_empty": -5.8}}, "dipole_e_Å": -0.04}, {"state": "the arriving gas", "is": "a molecule of SiClF₃", "lengths_Å": {"Si145–Cl149": 2.0}, "bonded_neighbours_Å": {"Si145": "F148 1.56, F147 1.56, F146 1.56, Cl149 2.00", "Cl149": "Si145 2.00"}, "bader_charges_e": {"Si145": 3.32, "Cl149": -0.77}, "homo_lumo_gap_eV": {"r²SCAN+rVV10": 8.65, "HSE06-D3(BJ)": 9.19}}, {"state": "the path's start", "is": "a minimum", "energy_eV": -0.58, "lengths_Å": {"Cl149–Zn131": 2.33, "Si145–F141": 1.74, "Si145–Cl149": 2.4, "F141–Zn130": 3.34, "F141–Zn136": 1.97}, "bonded_neighbours_Å": {"Zn130": "F138 1.85, F123 2.01, F106 2.11, O120 1.88", "Zn131": "F144 1.93, F139 1.96, F122 2.19, O117 2.11, Cl149 2.33", "Zn136": "F141 1.97, F107 2.06, F139 2.12, O120 2.08, O128 2.19, O127 2.23", "F141": "Si145 1.74, Zn136 1.97", "Si145": "F146 1.59, F147 1.68, F148 1.69, F141 1.74, O128 1.79, Cl149 2.40", "Cl149": "Zn131 2.33, Si145 2.40"}, "bader_charges_e": {"Zn130": 1.43, "Zn131": 1.4, "Zn136": 1.45, "F141": -0.83, "Si145": 3.35, "Cl149": -0.66, "sum over the atoms from the gas": 0.12}, "gap_eV": {"r²SCAN+rVV10": 1.72, "HSE06-D3(BJ)": 2.98}, "dipole_e_Å": -0.39, "other_bonds_since_the_reactants": "F107–Zn136, Zn112–F139, Zn114–F147, O127–Zn136, O128–Si145 and Zn134–F148 formed, and F107–Zn131 parted"}, {"state": "saddle 1", "is": "a saddle", "energy_eV": -0.53, "lengths_Å": {"Cl149–Zn131": 2.32, "Si145–F141": 1.76, "Si145–Cl149": 2.4, "F141–Zn130": 3.13, "F141–Zn136": 1.97}, "angles_deg": {"Si145–Cl149–Zn131": 130, "Cl149–Si145–F141": 86, "Zn130–F141–Si145": 108, "Zn136–F141–Si145": 104}, "imaginary_wavenumber_per_cm": 60, "bonded_neighbours_Å": {"Zn130": "F138 1.85, F123 2.00, F106 2.12, O120 1.88", "Zn131": "F144 1.93, F139 1.93, F122 2.21, O117 2.09, Cl149 2.32", "Zn136": "F141 1.97, F107 2.03, O120 2.05, O127 2.13, O128 2.16", "F141": "Si145 1.76, Zn136 1.97", "Si145": "F146 1.59, F147 1.67, F148 1.69, F141 1.76, O128 1.78, Cl149 2.40", "Cl149": "Zn131 2.32, Si145 2.40"}, "bader_charges_e": {"Zn130": 1.43, "Zn131": 1.4, "Zn136": 1.43, "F141": -0.83, "Si145": 3.35, "Cl149": -0.66}, "gap_eV": {"r²SCAN+rVV10": 1.7, "HSE06-D3(BJ)": 2.95}, "dipole_e_Å": -0.38, "other_bonds_since_the_reactants": "F107–Zn136, Zn112–F139, Zn114–F147, O127–Zn136, O128–Si145 and Zn134–F148 formed, and F107–Zn131 and Zn136–F139 parted"}, {"state": "intermediate 1", "is": "a minimum", "energy_eV": -1.52, "lengths_Å": {"Cl149–Zn131": 2.3, "Si145–F141": 1.79, "Si145–Cl149": 3.47, "F141–Zn130": 2.17, "F141–Zn136": 2.34}, "bonded_neighbours_Å": {"Zn130": "F138 1.88, F123 2.04, F106 2.14, F141 2.17, O120 1.95", "Zn131": "F144 1.93, F139 2.09, F122 2.21, O117 2.01, Cl149 2.30", "Zn136": "O120 1.93, O128 2.12, F107 2.06, Cl149 2.23", "F141": "Si145 1.79, Zn130 2.17", "Si145": "F146 1.57, F147 1.61, F148 1.66, F141 1.79, O128 1.70", "Cl149": "Zn136 2.23, Zn131 2.30"}, "bader_charges_e": {"Zn130": 1.46, "Zn131": 1.4, "Zn136": 1.33, "F141": -0.84, "Si145": 3.38, "Cl149": -0.54}, "gap_eV": {"r²SCAN+rVV10": 1.75, "HSE06-D3(BJ)": 3.01}, "dipole_e_Å": -0.03, "other_bonds_since_the_reactants": "Zn89–F124, F105–Zn135, F107–Zn136, Zn112–F139, Zn113–F139, O128–Si145, Zn134–F148 and Zn136–Cl149 formed, and F105–Zn129, Zn113–F124 and Zn136–F139 parted"}, {"state": "saddle 2", "is": "a saddle", "energy_eV": -0.85, "lengths_Å": {"Cl149–Zn131": 2.29, "Si145–F141": 1.62, "Si145–Cl149": 3.52, "F141–Zn130": 2.7, "F141–Zn136": 2.33}, "angles_deg": {"Si145–Cl149–Zn131": 123, "Cl149–Si145–F141": 62, "Zn130–F141–Si145": 130, "Zn136–F141–Si145": 105}, "imaginary_wavenumber_per_cm": 111, "bonded_neighbours_Å": {"Zn130": "F138 1.86, F123 2.04, F106 2.06, O120 1.90", "Zn131": "F144 1.94, F139 2.13, F122 2.20, O117 2.01, Cl149 2.29", "Zn136": "O128 1.95, O120 1.98, F107 2.05, Cl149 2.26", "F141": "Si145 1.62", "Si145": "F148 1.56, F146 1.57, F147 1.58, F141 1.62", "Cl149": "Zn136 2.26, Zn131 2.29"}, "bader_charges_e": {"Zn130": 1.43, "Zn131": 1.4, "Zn136": 1.33, "F141": -0.87, "Si145": 3.38, "Cl149": -0.56}, "gap_eV": {"r²SCAN+rVV10": 1.79, "HSE06-D3(BJ)": 3.07}, "dipole_e_Å": 0.06, "other_bonds_since_the_reactants": "Zn89–F124, F105–Zn135, F107–Zn136, Zn112–F139 and Zn113–F139 formed, and F105–Zn129, F107–Zn131, Zn113–F124 and Zn136–F139 parted"}, {"state": "the path's end", "is": "a minimum", "energy_eV": -1.05, "lengths_Å": {"Cl149–Zn131": 2.32, "Si145–F141": 1.59, "Si145–Cl149": 4.16, "F141–Zn130": 2.49, "F141–Zn136": 2.69}, "bonded_neighbours_Å": {"Zn130": "F138 1.87, F123 2.04, F106 2.05, O120 1.90", "Zn131": "F144 1.94, F139 2.10, F122 2.18, O117 2.04, Cl149 2.32", "Zn136": "O128 1.89, O120 1.99, F107 2.10, Cl149 2.25", "F141": "Si145 1.59", "Si145": "F148 1.55, F146 1.55, F147 1.56, F141 1.59", "Cl149": "Zn136 2.25, Zn131 2.32"}, "bader_charges_e": {"Zn130": 1.43, "Zn131": 1.4, "Zn136": 1.31, "F141": -0.87, "Si145": 3.4, "Cl149": -0.57}, "gap_eV": {"r²SCAN+rVV10": 1.81, "HSE06-D3(BJ)": 3.1}, "dipole_e_Å": 0.39, "other_bonds_since_the_reactants": "Zn89–F124, F105–Zn135, F107–Zn136, Zn112–F139, Zn113–F139 and Zn136–Cl149 formed, and F105–Zn129, Zn113–F124 and Zn136–F139 parted"}, {"state": "the surface after the step", "is": "a minimum", "lengths_Å": {"Cl149–Zn131": 2.31}, "bonded_neighbours_Å": {"Zn130": "F138 1.86, F106 2.04, F123 2.04, O120 1.89", "Zn131": "F144 1.94, F139 2.10, F122 2.18, O117 2.04, Cl149 2.31", "Zn136": "O128 1.88, O120 2.00, F107 2.10, Cl149 2.24", "Cl149": "Zn136 2.24, Zn131 2.31"}, "bader_charges_e": {"Zn130": 1.41, "Zn131": 1.4, "Zn136": 1.29, "Cl149": -0.56}, "gap_eV": {"r²SCAN+rVV10": 1.79, "HSE06-D3(BJ)": 3.08}, "band_edges_from_the_vacuum_eV": {"r²SCAN+rVV10": {"highest_filled": -7.63, "lowest_empty": -5.84}, "HSE06-D3(BJ)": {"highest_filled": -8.54, "lowest_empty": -5.47}}, "dipole_e_Å": 0.19, "other_bonds_since_the_reactants": "Zn89–F124, F105–Zn135, F107–Zn136, Zn112–F139, Zn113–F139 and Zn136–Cl149 formed, and F105–Zn129, Zn113–F124 and Zn136–F139 parted"}, {"state": "the leaving gas", "is": "a molecule of SiF₄", "lengths_Å": {"Si145–F141": 1.56}, "bonded_neighbours_Å": {"F141": "Si145 1.56", "Si145": "F148 1.56, F141 1.56, F146 1.56, F147 1.56"}, "bader_charges_e": {"F141": -0.85, "Si145": 3.4}, "homo_lumo_gap_eV": {"r²SCAN+rVV10": 10.54, "HSE06-D3(BJ)": 11.55}}]}, "structures": {"about": "Positions in Å of the reacting groups and the atoms that hold them, with the vacuum along +z. The minima and saddles are r²SCAN+rVV10's. The slab is periodic in its plane, so two bonded atoms may be printed a cell apart.", "the path's start": "F106 7.59 -0.88 15.80; F107 10.92 4.17 15.67; Zn114 12.20 0.18 16.28; O117 12.86 7.07 16.33; O120 9.35 1.64 16.28; F122 14.16 4.59 16.66; F123 10.50 -0.96 16.55; O127 8.36 4.25 17.10; O128 12.15 2.04 17.10; Zn130 8.89 0.06 17.18; Zn131 12.66 5.63 17.86; Zn134 15.28 -0.24 17.84; Zn136 10.29 3.16 17.34; F138 8.04 -1.17 18.28; F139 10.76 5.17 17.84; F141 10.70 2.19 19.01; F144 13.34 7.06 18.96; Si145 12.33 1.60 18.82; F146 12.49 1.37 20.39; F147 11.79 0.05 18.47; F148 13.94 1.20 18.47; Cl149 13.10 3.83 19.26", "saddle 1": "F106 7.58 -0.91 15.80; F107 11.04 4.20 15.79; Zn114 12.18 0.16 16.23; O117 12.89 7.12 16.32; O120 9.31 1.60 16.21; F122 14.20 4.56 16.74; F123 10.48 -0.96 16.53; O127 8.45 4.20 17.10; O128 12.11 1.99 17.07; Zn130 8.88 0.05 17.17; Zn131 12.63 5.69 17.82; Zn134 15.24 -0.21 17.81; Zn136 10.25 3.07 17.28; F138 8.04 -1.16 18.29; F139 10.70 5.62 17.78; F141 10.57 2.02 18.92; F144 13.44 7.02 18.96; Si145 12.26 1.55 18.79; F146 12.38 1.37 20.37; F147 11.84 -0.02 18.44; F148 13.90 1.28 18.50; Cl149 12.77 3.86 19.23", "saddle 2": "F106 7.76 -0.70 15.79; F107 11.02 4.40 15.87; Zn114 12.32 0.17 16.16; O117 13.04 7.24 16.25; O120 9.39 1.76 16.31; F122 13.99 4.55 16.93; F123 10.68 -0.95 16.76; O127 8.03 4.64 17.02; O128 12.33 1.79 17.18; Zn130 9.01 0.13 17.20; Zn131 12.40 5.90 17.62; Zn134 15.43 -0.17 17.59; Zn136 10.73 2.90 17.23; F138 8.14 -1.10 18.29; F139 10.53 6.82 17.15; F141 10.61 1.37 18.99; F144 13.24 7.06 18.92; Si145 12.15 1.07 19.38; F146 11.92 0.69 20.89; F147 12.53 -0.32 18.73; F148 13.29 2.13 19.51; Cl149 11.17 4.41 18.85", "the path's end": "F106 7.71 -0.72 15.80; F107 11.04 4.41 15.90; Zn114 12.30 0.19 16.12; O117 13.01 7.24 16.26; O120 9.41 1.75 16.33; F122 14.01 4.57 16.91; F123 10.66 -0.95 16.74; O127 8.04 4.62 17.02; O128 12.39 1.81 17.05; Zn130 8.97 0.11 17.18; Zn131 12.39 5.85 17.61; Zn134 15.33 -0.12 17.60; Zn136 10.81 2.82 17.25; F138 8.13 -1.14 18.29; F139 10.55 6.78 17.23; F141 10.29 0.95 19.12; F144 13.24 7.01 18.92; Si145 11.45 0.28 19.97; F146 10.87 -0.06 21.37; F147 11.84 -1.03 19.22; F148 12.65 1.25 20.09; Cl149 11.26 4.29 18.90"}, "notes_on_the_results": {"doubts": ["By intermediate 1, Zn89–F124 and F105–Zn135 formed too. The equation doesn't show that, and the energies include it.", "By the surface after the step, F105–Zn129 parted too. The equation doesn't show that, and the energies include it.", "The bond Si145–F141 is already made at the path's start, so the reagent is chemically bound there. No saddle was located for that bond's forming, and in like steps that saddle is often the higher one.", "At the path's start F139 has already moved 1.2 Å, and bonded to a new metal atom. That move's saddle wasn't sought, and may be the higher one.", "At saddle 1 none of the step's own bonds is clearly forming or breaking: each is either well beyond a bond's length or little changed by the unstable mode, in which F139 moves most. So it's either a very loose saddle or that of another motion on the way, such as a group's turning. Values that rest on it are this path's, and a better path may lie lower.", "This path leaves the surface 0.70 eV above its lowest form, so its reaction energy, and any rise to its products, overstate what the exchange has to cost."]}, "run_times": ["search for a molecule's low forms with the learned potential OrbMol-v2, 2 runs (5 atoms): 11 to 18 s each on 8 vCPUs (AMD EPYC).", "search for the step's paths with the learned potential PET-MAD and D3(BJ) (149 atoms): 7,559 s on 16 vCPUs (Intel Xeon).", "r²SCAN+rVV10 relaxation, with the learned potential PET-MAD choosing the steps, 13 runs (144 to 149 atoms): 44 to 100 s each on 16 vCPUs (AMD EPYC, AMD EPYC 9755, Intel Xeon 6975P-C, Intel Xeon Platinum 8488C).", "r²SCAN+rVV10 single point, with a search for lower electronic states, 18 runs (144 to 149 atoms): 71 to 203 s each on 16 vCPUs (AMD EPYC, Intel Xeon, Intel Xeon 6975P-C).", "r²SCAN+rVV10 relaxation of a molecule in the DFT code, with the learned potential PET-MAD choosing the steps, 3 runs (5 atoms): 19 s each on 8 vCPUs (AMD EPYC, AMD EPYC 9755).", "r²SCAN+rVV10 single point of a molecule in the DFT code, with a search for lower electronic states, 5 runs (5 atoms): 26 to 66 s each on 8 vCPUs (AMD EPYC, AMD EPYC 9755, Intel Xeon).", "r²SCAN+rVV10 search for saddles and their ends in the DFT code, with the learned potential PET-MAD choosing the steps, 3 runs (149 atoms): 962 to 2,397 s each on 16 vCPUs (AMD EPYC, Intel Xeon).", "rev-vdW-DF2 single point of a molecule in the DFT code, with a search for lower electronic states, 4 runs (5 atoms): 16 to 32 s each on 8 vCPUs (AMD EPYC, Intel Xeon).", "RPBE single point of a molecule in the DFT code, with a search for lower electronic states, 4 runs (5 atoms): 10 to 16 s each on 8 vCPUs (AMD EPYC, AMD EPYC 9755, Intel Xeon).", "HSE06-D3(BJ) single point of a molecule in the DFT code, with a search for lower electronic states, 4 runs (5 atoms): 17 to 48 s each on 8 vCPUs (AMD EPYC, AMD EPYC 9755).", "ωB97M-V single point of a molecule in the DFT code, with a search for lower electronic states, 4 runs (5 atoms): 54 to 94 s each on 8 vCPUs (AMD EPYC, AMD EPYC 9755, Intel Xeon).", "rev-vdW-DF2 single point, with a search for lower electronic states, 3 runs (144 atoms): 48 to 76 s each on 16 vCPUs (AMD EPYC).", "RPBE single point, with a search for lower electronic states, 3 runs (144 atoms): 33 to 54 s each on 16 vCPUs (AMD EPYC).", "HSE06-D3(BJ) single point, with a search for lower electronic states, 2 runs (144 atoms): 15 to 17 s each on one H100.", "ωB97M-V single point, with a search for lower electronic states (144 atoms): 29 s on one H100.", "rev-vdW-DF2 single points on 6 structures in the DFT code, with a search for lower electronic states (149 atoms): 770 s on 16 vCPUs (Intel Xeon 6975P-C).", "RPBE single points on 6 structures in the DFT code, with a search for lower electronic states (149 atoms): 405 s on 16 vCPUs (AMD EPYC).", "HSE06-D3(BJ) single points on 6 structures in the DFT code, with a search for lower electronic states (149 atoms): 111 s on one H100.", "ωB97M-V single points on 6 structures in the DFT code, with a search for lower electronic states (149 atoms): 188 s on one H100.", "r²SCAN+rVV10 force constants by finite differences in the DFT code, 7 runs (144 to 149 atoms): 753 to 2,165 s each on 16 vCPUs (AMD EPYC, Intel Xeon, Intel Xeon 6975P-C).", "r²SCAN+rVV10 force constants by finite differences in the DFT code, 2 runs (5 atoms): 94 to 120 s each on 8 vCPUs (AMD EPYC, AMD EPYC 9755).", "search for bound states with the learned potential PET-MAD and D3(BJ) (149 atoms): 246 s on 16 vCPUs (Intel Xeon).", "HSE06-D3(BJ) single point, with a search for lower electronic states (144 atoms): 15 s on one H200.", "ωB97M-V single point, with a search for lower electronic states, 2 runs (144 atoms): 29 to 31 s each on one H200.", "search for low forms with the learned potential PET-MAD and D3(BJ) (144 atoms): 975 s on 16 vCPUs (AMD EPYC).", "r²SCAN+rVV10 relaxation of a molecule in the DFT code, with the learned potential OrbMol-v2 choosing the steps, 2 runs (5 atoms): 15 to 27 s each on 16 vCPUs (AMD EPYC)."]}